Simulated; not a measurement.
{"formula": "KLiTlCl3", "space_group": "P2_1/m", "property": "effective masses", "method": {"name": "r²SCAN+rVV10 without spin–orbit coupling or phonons, as the bare bands' conductivity masses, averaged over each edge's carriers at 300 K", "program": "The DFT code and BoltzTraP2 26.3.1"}, "notes": ["A carrier's mass is the harmonic mean over directions.", "The distance to the next band is the least at one k-point, among the states within 0.1 eV of the edge.", "Spin–orbit coupling on its heavy atoms can change the masses markedly.", "Values are capped at 50 mₑ. A heavier mass is only rough, and the interpolation's noise can make it far too light.", "Coordinates of k are in the reciprocal axes of the conventional cell.", "The remaining notes are on the crystal's structure and ground state.", "Without spin–orbit coupling, the gap in r²SCAN+rVV10 of a halide of Tl or Pb is typically about 10% too narrow.", "With spin–orbit coupling a gap in r²SCAN+rVV10 is usually too narrow, so it needn't be nearer the real one than the gap without."], "caution": "Some of these results are doubtful; see the notes after them.", "values": {"electron_mass_mₑ": 1.3, "electron_masses_by_direction_mₑ": {"along b": 0.78, "along a": 1.0, "along c": 17}, "electron_density_of_states_mass_mₑ": 3.0, "effective_density_of_conduction_states_at_300_K_per_cm3": 1.3e+20, "conduction_bottom_at": "zone-boundary point k = (0.5, 0, −0.5)", "distance_to_the_next_conduction_band_eV": 0.0, "hole_mass_mₑ": 10, "hole_masses_by_direction_mₑ": {"along b": 6.2, "at 3° from [101]": 8.1, "along [10−1]": "over 50"}, "hole_density_of_states_mass_mₑ": 12, "effective_density_of_valence_states_at_300_K_per_cm3": 1e+21, "valence_top_at": "near k = (0.02, 0.14, −0.11)", "distance_to_the_next_valence_band_eV": 0.22}, "structure": {"cell": {"a": 9.148, "b": 4.072, "c": 9.384, "beta": 92.26}, "sites": [["K", "2e", 0.1796, 0.25, 0.1402], ["Li", "2e", 0.5875, 0.25, 0.0955], ["Tl", "2e", 0.1983, 0.25, 0.6143], ["Cl", "2e", 0.5302, 0.25, 0.8444], ["Cl", "2e", 0.8381, 0.25, 0.118], ["Cl", "2e", 0.8806, 0.25, 0.6251]], "relaxed_in": "r²SCAN+rVV10", "starting_structure": "a calculated one from the Alexandria database"}, "ground_state": {"method": "r²SCAN+rVV10", "program": "dft", "energy_above_hull_meV_per_atom": 47, "magnetic_order": "none"}, "notes_on_the_results": {"notes": ["Holes, whose edge lies at a point near k = (0.02, 0.14, −0.11): 6.25 mₑ along b, 8.12 at 3° from [101] and 110 along [10−1], with a harmonic mean of 10.3. Their density-of-states mass, with all bands and valleys, is 12.0 mₑ. At the edge's own wavevector, the next band lies 0.45 eV lower. Among the states within 0.1 eV of the edge, that vertical distance falls to about 0.22 eV.", "HSE06 puts the conduction bottom at zone-boundary point k = (0.5, 0.5, 0), so the electrons' masses may differ from these."], "on_the_method": {"known_error": "We have no test on bands as narrow as its holes', whose masses depend strongly on the functional, and whose real carriers often hop as small polarons."}}, "run_times": {"this_property": ["r²SCAN+rVV10 single point with band energies, 5 runs (12 atoms, 36 k-points): from 5 s (bands at 48 k-points) to 14 s (bands at 255 k-points) on 16 vCPUs, summing to 54 s.", "r²SCAN+rVV10 single point with band energies (12 atoms, 36 k-points, bands at 1 k-point): 8 s on 4 vCPUs (Intel Xeon).", "BoltzTraP2, band interpolation and Boltzmann transport (12 atoms, 4 bands, 544 irreducible k-points): 3 s on 4 vCPUs (AMD EPYC).", "Together these used 15 vCPU-minutes."]}}